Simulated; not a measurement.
{"formula": "Ti2In5", "space_group": "P4/mbm", "property": "magnetic moments under pressure", "method": {"name": "r²SCAN, from cells of slightly less and more volume with the shape and atoms relaxed, at 0 K", "program": "dft", "known_error": "In our tests of r²SCAN on three strongly magnetic metals, the net moment's fall with pressure was within 12% of the measured one in two of them, but three times too small in YFe₂, and in 29 crystals whose d ln m/d ln V was 1 or more, another meta-GGA found no magnetic order in half, and typically differed by a factor of two in the rest."}, "notes": ["The remaining notes are on the crystal's structure and ground state.", "r²SCAN can give a metal moments that are too large, or that the real one lacks, and can choose the wrong order."], "values": {"log_moment_slope_with_log_volume": 2.14, "hydrostatic_bulk_modulus_GPa": 79.3}, "structure": {"cell": {"a": 10.026, "c": 3.004}, "sites": [["Ti", "4g", 0.1798, 0.6798, 0], ["In", "2c", 0, 0.5, 0.5], ["In", "8j", 0.064, 0.207, 0.5]], "relaxed_in": "r²SCAN", "starting_structure": "a measured one from the Crystallography Open Database"}, "ground_state": {"method": "r²SCAN", "program": "dft", "energy_above_hull_meV_per_atom": 0, "magnetic_order": "antiferromagnetic"}, "notes_on_the_results": {"notes": ["With 2% less and more volume (steps of 0.02 in ln V), and the shape and atoms relaxed, in the same magnetic order, the pressure changes by +1.66 and −1.51 GPa, which is a bulk modulus of 79.3 GPa. Each 1% of volume changes a by 0.35% and c by 0.29%.", "The integral of the spin density's size, which is 0.33 μB per atom, changes by −4.32% when squeezed and by +4.24% when stretched, so d ln m/d ln V is 2.14."]}, "run_times": {"this_property": ["r²SCAN relaxation in a fixed cell, 5 runs (14 atoms, 288 k-points, spin-polarised): from 77 s (1 step) to 3.8 min (3 steps) on 16 vCPUs, summing to 12 min."]}}